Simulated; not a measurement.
{"formula": "C14H18MgO", "space_group": "C2/c", "property": "orbital make-up of the electronic states", "method": {"name": "r²SCAN+rVV10, with Löwdin's projections of the states", "program": "our DFT code", "known_error": "In our tests on 61 crystals, our DFT code and VASP agreed within 0.05 eV on a centre and 1 point on a share nine times in ten, but another choice of orbitals often changes a share by 10 to 60% of itself, and typically moves a centre by 0.1 eV, or by 0.3 for an early metal's d and 0.7 for a metal's p."}, "notes": ["Our DFT code projects the states on free atoms' orbitals, made orthogonal by Löwdin's method, and our own script averages over energy, so counts and shares are approximate.", "A shell's centre is the mean energy of the middle 80% of its filled states, over all its element's atoms, and its marks are the means around their 10% and 90% points. Its count includes its share of the bonds, so a formally empty shell has one too.", "What a shell has below the lowest energy that is counted, as in the 2s bands of N, O and F, is left out, so its count can be short.", "Energies are from the valence-band top, and states are counted down to −12 eV. A shell may have gaps between its marks, so its centre is a mean and needn't be a level. Weight in a distant band can pull a mark far out, and the centre too.", "The shares of the highest filled and the lowest empty state are means over any states that are degenerate with them. Those within 0.3 eV can differ, since a flatter band nearby can outweigh that state.", "The remaining notes are on the crystal's structure and ground state.", "In a crystal of molecules, the gap in r²SCAN+rVV10 was typically 35 to 45% narrower than by G₀W₀ in our tests."], "caution": "Some of these results are doubtful; see the notes after them.", "values": {"filled_shells": {"H 1s": {"electrons_per_atom": 0.7, "centre_eV": -6.07, "lower_mark_eV": -9.5, "upper_mark_eV": -3.5}, "C 2p": {"electrons_per_atom": 3.0, "centre_eV": -4.71, "lower_mark_eV": -8.6, "upper_mark_eV": -0.6}, "O 2p": {"electrons_per_atom": 4.5, "centre_eV": -5.1, "lower_mark_eV": -9.1, "upper_mark_eV": -1.9}}, "shares_within_0.3_eV_of_the_valence_band_top_percent": {"C 2p": 96, "O 2p": 2, "H 1s": 1, "the rest": 1}, "shares_within_0.3_eV_of_the_conduction_band_bottom_percent": {"C 2p": 39, "H 1s": 9, "the rest": 52}, "shares_of_the_highest_filled_state_percent": {"C 2p": 97, "O 2p": 1, "the rest": 2}, "shares_of_the_lowest_empty_state_percent": {"C 2p": 31, "H 1s": 16, "the rest": 54}}, "structure": {"cell": {"a": 12.16, "b": 9.532, "c": 11.138, "beta": 118.15}, "sites": [["Mg", "4e", 0, 0.1407, 0.25], ["H", "8f", 0.0233, 0.4048, 0.4418], ["H", "8f", 0.0412, 0.3263, 0.6563], ["H", "8f", 0.0672, 0.0766, 0.5887], ["H", "8f", 0.1117, 0.3913, 0.8931], ["H", "8f", 0.1286, 0.4421, 0.1948], ["H", "8f", 0.1307, 0.1476, 0.8462], ["H", "8f", 0.1498, 0.1861, 0.0902], ["H", "8f", 0.2488, 0.0717, 0.507], ["H", "8f", 0.26, 0.2778, 0.3476], ["C", "8f", 0.0123, 0.4064, 0.8239], ["C", "8f", 0.0284, 0.4472, 0.1609], ["C", "8f", 0.1178, 0.0117, 0.6777], ["C", "8f", 0.1513, 0.0491, 0.8132], ["C", "8f", 0.1593, 0.1277, 0.1779], ["C", "8f", 0.2124, 0.0673, 0.3978], ["C", "8f", 0.2189, 0.1754, 0.3144], ["O", "4e", 0, 0.3592, 0.25]], "relaxed_in": "r²SCAN+rVV10", "starting_structure": "a measured one from the Crystallography Open Database"}, "ground_state": {"method": "r²SCAN+rVV10", "program": "our DFT code", "energy_above_hull_meV_per_atom": 232, "magnetic_order": "none"}, "notes_on_the_results": {"notes": ["The rest of the states lies in shells that aren't named, such as most elements' outer s, or in no orbital, as between the atoms. At the conduction-band bottom it is so large that the named shells are a poor description. Most metals' empty p shells aren't projected on, so their neighbours' counts and shares take in part of that weight.", "The remaining notes are on the crystal's structure and ground state.", "Its volume ends 10% smaller than in the measured structure from which it began. The calculation leaves out thermal and zero-point expansion."]}, "run_times": {"this_property": ["Our DFT code, r²SCAN+rVV10 single point with density of states (68 atoms, 4×4×4 k-mesh, 8×8×8 k-mesh for the density of states): 1.8 min on 16 vCPUs (AMD EPYC)."]}}